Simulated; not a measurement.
{"step": "P(CH3)2* → PCH3* + CH3*", "face": "θ-CuAl₂(101)", "about": "Part of a network of reactions for the thermal atomic layer deposition of CuAl2 on itself. The slab was cut from the crystal at rev-vdW-DF2's lattice (a = 6.044, c = 4.870 Å), and is 6.3 Å thick, with its lowest 42% of atoms held and Al and Cu outermost. In rev-vdW-DF2 its surface energy is 20% above that of the lowest face that was tried, (001), at chemical potentials midway between those of the film's equilibria with its two neighbouring solids. In rev-vdW-DF2's tests of this slab with Cl, CO and an adatom, a finer k-mesh than the energies' moved an energy of adsorption by up to 0.03 eV (2.5%), a wider cell (where the site was the same) by 0.01 eV (1.1%), and more held layers by 0.11 eV (10.4%), where the percentages are of those energies' mean size. By rev-vdW-DF2's static energies this ending would take up more Al even at the film's Al-poor limit, so a lone fragment here binds to a face that would probably be partly covered. The film is taken to be this form of the crystal, though it may grow in another, or be amorphous.", "method": "Plane-wave PAW DFT in our DFT code. rev-vdW-DF2 made the structures and vibrations, from starts that learned potentials proposed, and r²SCAN+rVV10, optB88-vdW and RPBE are single points on those structures. optB88-vdW is close kin to rev-vdW-DF2, so their agreement shows little, and RPBE has no dispersion, so it binds large fragments too weakly. A star marks what is adsorbed. Each fragment is alone in its cell on a clean face, where a film that grows is crowded and rough. Energies are electronic, with no zero-point energy unless they say so. The slab is Al48Cu24, with its lowest 30 atoms held, in a cell of 1.41 nm² by 22.5 Å, with a dipole correction. Its k-mesh is 2×2 shifted for structures and 3×3 shifted for energies, which are extrapolated from a Gaussian smearing of 0.2 eV. Each energy had a search for lower electronic states. rev-vdW-DF2's also tested for a magnet, and the other methods have spin only where it found one. Wavenumbers are with the slab held still, so by the reduced mass the stretch of a bond to one of its atoms is too low, by up to about half where that atom is much the lighter. Reactants and products are each at their lowest found, and apart, from runs that aren't among those timed here. Atoms count as bonded within 1.22 times the sum of their covalent radii plus 0.1 Å, and hollows of different stacking aren't told apart.", "search": "The learned potential PET-MAD began 18 scans and 40 guesses with the bonds half made, and refined the lowest, which it also tried at 24 other places. Another learned potential climbed from 32 copies of the lowest tops. DFT tried 3 of the lowest paths, and a lower one may exist. Moves between sites and conformers are taken to be faster than the step. One calculator jumped between all these structures, which is the likely cause of any warning on its trajectory's energy.", "known_errors": ["Against 15 barriers of small molecules on Ru, Rh, Ir and NiAl, derived from measurements (three are those of functionals that match molecular beams, one of them RPBE), the mean absolute error was 0.41 eV (46% of the mean size) in rev-vdW-DF2, 0.50 (55%) in r²SCAN+rVV10, 0.35 (39%) in optB88-vdW and 0.16 (18%) in RPBE. On average rev-vdW-DF2 put the 7 from the gas 0.56 eV (77%) too low, the 5 splittings on the surface 0.29 eV (31%) too low and the 3 recombinations 0.28 eV (22%) too high. In rev-vdW-DF2, 29 differences between them of over 0.2 eV (0.87 on average) were 58% off, and 86% had the right sign. So rev-vdW-DF2 missed our pass mark (0.2 eV and 25%, with differences under 50% off and 85% right in sign). RPBE met it. Trends between faces are barely tested. No measured case had a halogen, a precursor or a large ligand, or was on Mo or a silicide.", "A random 162 steps were searched again on PET-MAD alone, about three times as hard and from another seed. In rev-vdW-DF2 its top was over 0.1 eV lower (about 14% of a typical barrier) in 24, and that much higher in 11. Only 10 of the lower ones were converged saddles that lead to the products, and those were at most 0.5 eV lower.", "As a test of the program alone, VASP made r²SCAN+rVV10 single points on the same structures for 1099 steps of smaller fragments without spin. Its barriers differed from our DFT code's by a mean 0.004 eV (0.6% of their mean size), and by at most 0.03."], "outcome": "The top is a saddle that was converged on DFT's forces, with a negative curvature along its mode. DFT relaxations from its two sides gave the structures before and after it. Those could stop at 0.05 eV/Å, so either may be a shelf and no true minimum.", "top_above_the_reactants_eV": {"rev-vdW-DF2": 1.52, "r²SCAN+rVV10": 1.66, "optB88-vdW": 1.54, "RPBE": 1.62, "range": "0.14 eV, 9% of their mean size (0.14 eV without RPBE)"}, "reaction_energy_eV": {"rev-vdW-DF2": 0.09, "r²SCAN+rVV10": 0.02, "optB88-vdW": 0.05, "RPBE": 0.05, "range": "0.07 eV, of values near zero (0.07 eV without RPBE)", "signs": "too near zero to tell"}, "rates": {"about": "By transition-state theory, at kT/h over the highest in free energy of the top and the two sides, with no tunnelling, diffusion or count of equivalent paths. Where two fragments meet, a constant is per site, and is to be multiplied by both coverages. The adsorbate's atoms vibrate harmonically on a rigid slab, with imaginary modes and those under 50 cm⁻¹ raised to that, which understates the entropy of what is loosely bound.", "°C": [200, 300, 400], "forward": {"rev-vdW-DF2_zero_point_change_to_the_top_eV": -0.06, "rev-vdW-DF2_prefactor_over_the_top_at_300_°C_per_s": "2.3e+12", "log10_rate_constant_per_s": {"rev-vdW-DF2": [-3.3, -0.5, 1.4], "r²SCAN+rVV10": [-4.7, -1.7, 0.4], "optB88-vdW": [-3.5, -0.7, 1.3], "RPBE": [-4.4, -1.4, 0.7], "range": [1.4, 1.2, 1.0], "range_without_RPBE": [1.4, 1.2, 1.0]}}, "backward": {"rev-vdW-DF2_zero_point_change_to_the_top_eV": 0.01, "rev-vdW-DF2_prefactor_over_the_top_at_300_°C_per_s": "4.5e+11", "log10_rate_constant_per_s": {"rev-vdW-DF2": [-3.8, -1.1, 0.8], "r²SCAN+rVV10": [-5.9, -2.8, -0.7], "optB88-vdW": [-4.4, -1.6, 0.3], "RPBE": [-5.2, -2.3, -0.2], "range": [2.1, 1.7, 1.5], "range_without_RPBE": [2.1, 1.7, 1.5]}}}, "in_rev-vdW-DF2": {"apart": {"P(CH3)2*": "P to 1 Al and 1 Cu", "CH3*": "C to 1 Al", "PCH3*": "P to 2 Al and 1 Cu"}, "along_the_path": {"before": {"eV_against_the_top_on_the_structures_mesh": -1.52, "parting_P5–C6_Å": 1.84, "bonded": "P to 1 Al and 1 Cu"}, "top": {"eV_against_the_top_on_the_structures_mesh": 0.0, "parting_P5–C6_Å": 2.45, "bonded": "P to 2 Al and 1 Cu; C to 1 Cu"}, "after": {"eV_against_the_top_on_the_structures_mesh": -0.57, "parting_P5–C6_Å": 3.49, "bonded": "P to 2 Al and 1 Cu; C to 1 Al and 1 Cu"}}, "at_the_top": {"bonds_to_the_slab_Å": {"P5–Cu(s)": [2.29], "P5–Al(s)": [2.36, 2.39], "C6–Cu(s)": [2.15]}, "own_bonds_Å": {"C1–H2": 1.1, "C1–H3": 1.1, "C1–H4": 1.1, "C1–P5": 1.85, "C6–H7": 1.1, "C6–H8": 1.1, "C6–H9": 1.09}, "bader_charge_e": -0.97, "bader_charges_e": {"C1": -0.46, "H2": 0.04, "H3": 0.04, "H4": 0.04, "P5": -0.44, "C6": -0.25, "H7": 0.01, "H8": 0.02, "H9": 0.03}, "work_function_eV": {"clean": 4.6, "with_it": 4.11}, "d_band_centre_of_the_bonded_atoms_when_clean_eV": -3.3, "largest_move_of_a_slab_atom_Å": 0.89, "wavenumbers_cm-1": "248i 84 100 139 158 206 214 266 290 334 616 676 714 834 844 1107 1248 1368 1391 1402 1409 2923 2943 3014 3031 3042 3075", "structure_Å": "C1 0.00 0.00 3.01; H2 0.69 0.84 3.18; H3 -0.88 0.12 3.65; H4 0.51 -0.94 3.25; P5 -0.45 0.03 1.22; C6 -2.16 -1.62 1.81; H7 -2.61 -0.74 2.28; H8 -2.97 -2.20 1.34; H9 -1.60 -2.23 2.53; Al(s) 1.05 -0.04 -0.64; Cu(s) -1.11 -1.74 -0.07; Al(s) -2.00 1.25 -0.07"}}, "notes_on_the_results": {"doubts": ["The top moves an atom of the slab by 0.89 Å, so it doesn't simply lie on the face as that was cut."]}, "run_times": ["a search for a fragment's poses with the learned potential PET-MAD (81 atoms): 362 s on 16 vCPUs (AMD EPYC).", "a search for a step's saddles with the learned potential PET-MAD (81 atoms): 1,535 s on 16 vCPUs (Intel Xeon).", "rev-vdW-DF2 search for a saddle and its ends in our DFT code, with the learned potential PET-MAD choosing the steps (81 atoms): 568 s on 16 vCPUs (AMD EPYC).", "rev-vdW-DF2 relaxation of a slab in our DFT code (72 atoms): 53 s on 16 vCPUs (Intel Xeon).", "rev-vdW-DF2 single point on a slab in our DFT code, with a search for lower electronic states, 3 runs (72 to 81 atoms): 18 to 427 s each on 16 vCPUs (AMD EPYC, Intel Xeon).", "r²SCAN+rVV10 single point on a slab in our DFT code, with a search for lower electronic states, 2 runs (72 to 81 atoms): 118 to 152 s each on 16 vCPUs (AMD EPYC, Intel Xeon).", "optB88-vdW single point on a slab in our DFT code, with a search for lower electronic states, 2 runs (72 to 81 atoms): 28 to 41 s each on 16 vCPUs (AMD EPYC).", "RPBE single point on a slab in our DFT code, with a search for lower electronic states, 2 runs (72 to 81 atoms): 21 to 35 s each on 16 vCPUs (AMD EPYC).", "searches for saddles and their ends with a learned potential, and not DFT (81 atoms): 34 s on one shared H100.", "rev-vdW-DF2 force constants of an adsorbate by finite differences in our DFT code, 2 runs (81 atoms): 433 to 520 s each on 16 vCPUs (Intel Xeon)."]}